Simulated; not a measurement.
{"formula": "MgHf3Ru2", "space_group": "P4/mmm", "property": "plasma frequency and Fermi velocity", "method": {"name": "r²SCAN", "program": "The DFT code and BoltzTraP2 26.3.1", "known_error": "In our tests on 28 metals, its plasma frequencies missed the measured ones by 13% in the median and were mostly too high, most of all in the magnets Fe and FeSn, at 1.7 and 2.6 times the measured."}, "notes": ["BoltzTraP2 interpolated the bands from 3087 irreducible k-points. The sums over the Fermi surface are at 300 K, without spin–orbit coupling. The plasma frequency is Drude's, unscreened. All electrons are taken to have one mean free path λ, which isn't calculated. Correlations that make electrons heavier are left out."], "values": {"plasma_frequency_eV": 2.46, "rms_fermi_velocity_1e5_m_per_s": 4.43, "resistivity_times_mean_free_path_1e-16_ohm_m2": 40.7}, "structure": {"cell": {"a": 3.261, "c": 10.223}, "sites": [["Mg", "1a", 0, 0, 0], ["Hf", "1d", 0.5, 0.5, 0.5], ["Hf", "2h", 0.5, 0.5, 0.1875], ["Ru", "2g", 0, 0, 0.3406]], "relaxed_in": "r²SCAN", "starting_structure": "a calculated one from the Alexandria database"}, "ground_state": {"method": "r²SCAN", "program": "dft", "energy_above_hull_meV_per_atom": 98, "magnetic_order": "none"}, "notes_on_the_results": {"notes": ["On their own k-mesh, these sums have 0.21 states per eV and atom at the Fermi level.", "The resistivity times λ is 41.7 × 10⁻¹⁶ Ω m² in the ab plane and 38.9 along c, with a harmonic mean of 40.7."]}, "run_times": {"this_property": ["r²SCAN single point with band energies, 6 runs (6 atoms, 392 k-points): from 14 s (bands at 84 k-points) to 45 s (bands at 320 k-points) on 4 vCPUs (Intel Xeon), summing to 3.3 min.", "r²SCAN single point with band energies, 4 runs (6 atoms, 392 k-points): from 7 s (bands at 462 k-points) to 24 s (bands at 1,544 k-points) on 16 vCPUs, summing to 59 s.", "BoltzTraP2, band interpolation and Boltzmann transport, 5 runs (6 atoms): from 5 s (7 bands, 462 irreducible k-points) to 2.1 min (7 bands, 3,087 irreducible k-points) on 4 vCPUs, summing to 2.8 min.", "Together these used 40 vCPU-minutes."]}}